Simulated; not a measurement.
{"series": "on bare Ru(0001): MCl₅ dissociates at its bond to Cl", "what_changes": "the central atom M", "about": "These values are gathered from the members' own records, and the series may have further members that aren't given here. A pair of members is compared in the methods that have both. The methods disagree on it if two put it in opposite orders, each by more than any stated margin, and it's otherwise too close to tell if one is within that margin. Signs are counted likewise. A percentage is null where the mean size is within the margin. Agreement between methods doesn't show that they're right.", "quantities": [{"quantity": "the barrier from the lowest earlier minimum on the surface to the saddle, in eV", "methods_and_checks": ["Plane-wave PAW DFT on slabs in the DFT code, with no zero-point terms. A learned potential proposed the structures, r²SCAN+rVV10 converged them, and any other method is a single point on those. This sort of step missed our check against measurements. Against 10 barriers from the gas to the dissociation of H₂, CH₄ and NH₃ on elemental metals, derived from experiments, r²SCAN+rVV10 was off by 0.34 eV on average (55% of their mean size), and too low in 9. Of 24 differences over 0.3 eV between those cases, r²SCAN+rVV10 had the right sign in 24, and was off by 0.26 eV (35%) on average. Most of the references are for a rigid face, where ours relaxes. That of H₂ on Ru is on the way in from the gas, where ours is a later saddle. No precursor was checked. RPBE has no dispersion term, so can put a state that dispersion binds, as it does a large adsorbed molecule, far too high. The methods' agreement is therefore also counted without it."], "members": [{"member": "Mo", "note": "Its own record lists a doubt.", "r²SCAN+rVV10": 0.15, "rev-vdW-DF2": 0.15, "RPBE": 0.12}, {"member": "Ta", "r²SCAN+rVV10": 0.09, "rev-vdW-DF2": 0.11, "RPBE": 0.13}, {"member": "W", "note": "Its own record lists a doubt.", "r²SCAN+rVV10": 0.18, "rev-vdW-DF2": 0.17, "RPBE": 0.14}], "agreement": {"margin": 0.03, "all methods but RPBE": {"on_each_member's_sign": {"agree": 3, "disagree": 0}, "on_each_pair's_order": {"agree": 2, "disagree": 0, "too_close_to_tell": 1}}, "all methods": {"on_each_member's_sign": {"agree": 3, "disagree": 0}, "on_each_pair's_order": {"agree": 0, "disagree": 0, "too_close_to_tell": 3}}, "rev-vdW-DF2 against r²SCAN+rVV10": {"on_each_member's_sign": {"agree": 3, "disagree": 0}, "on_each_pair's_order": {"agree": 2, "disagree": 0, "too_close_to_tell": 1}, "mean_difference": 0.00333, "mean_absolute_difference_as_percent_of_the_mean_size": 7.1, "mean_absolute_difference_in_changes_between_members_as_percent_of_their_mean_size": 33.3}, "RPBE against r²SCAN+rVV10": {"on_each_member's_sign": {"agree": 3, "disagree": 0}, "on_each_pair's_order": {"agree": 0, "disagree": 0, "too_close_to_tell": 3}, "mean_difference": -0.01, "mean_absolute_difference_as_percent_of_the_mean_size": 26.2, "mean_absolute_difference_in_changes_between_members_as_percent_of_their_mean_size": 88.9}}}, {"quantity": "the largest rise on the whole way from the reactants to the products, any desorption included, in eV", "methods_and_checks": ["Plane-wave PAW DFT on slabs in the DFT code, with no zero-point terms. A learned potential proposed the structures, r²SCAN+rVV10 converged them, and any other method is a single point on those. This sort of step missed our check against measurements. Against 10 barriers from the gas to the dissociation of H₂, CH₄ and NH₃ on elemental metals, derived from experiments, r²SCAN+rVV10 was off by 0.34 eV on average (55% of their mean size), and too low in 9. Of 24 differences over 0.3 eV between those cases, r²SCAN+rVV10 had the right sign in 24, and was off by 0.26 eV (35%) on average. Most of the references are for a rigid face, where ours relaxes. That of H₂ on Ru is on the way in from the gas, where ours is a later saddle. No precursor was checked. RPBE has no dispersion term, so can put a state that dispersion binds, as it does a large adsorbed molecule, far too high. The methods' agreement is therefore also counted without it."], "members": [{"member": "Mo", "note": "Its own record lists a doubt.", "r²SCAN+rVV10": 0.15, "rev-vdW-DF2": 0.15, "RPBE": 0.12}, {"member": "Ta", "r²SCAN+rVV10": 0.09, "rev-vdW-DF2": 0.11, "RPBE": 0.16}, {"member": "W", "note": "Its own record lists a doubt.", "r²SCAN+rVV10": 0.18, "rev-vdW-DF2": 0.17, "RPBE": 0.14}], "agreement": {"margin": 0.03, "all methods but RPBE": {"on_each_member's_sign": {"agree": 3, "disagree": 0}, "on_each_pair's_order": {"agree": 2, "disagree": 0, "too_close_to_tell": 1}}, "all methods": {"on_each_member's_sign": {"agree": 3, "disagree": 0}, "on_each_pair's_order": {"agree": 0, "disagree": 1, "too_close_to_tell": 2}}, "rev-vdW-DF2 against r²SCAN+rVV10": {"on_each_member's_sign": {"agree": 3, "disagree": 0}, "on_each_pair's_order": {"agree": 2, "disagree": 0, "too_close_to_tell": 1}, "mean_difference": 0.00333, "mean_absolute_difference_as_percent_of_the_mean_size": 7.1, "mean_absolute_difference_in_changes_between_members_as_percent_of_their_mean_size": 33.3}, "RPBE against r²SCAN+rVV10": {"on_each_member's_sign": {"agree": 3, "disagree": 0}, "on_each_pair's_order": {"agree": 0, "disagree": 1, "too_close_to_tell": 2}, "mean_difference": 0.0, "mean_absolute_difference_as_percent_of_the_mean_size": 33.3, "mean_absolute_difference_in_changes_between_members_as_percent_of_their_mean_size": 122.2}}}, {"quantity": "the saddle's energy from the gas, in eV", "methods_and_checks": ["Plane-wave PAW DFT on slabs in the DFT code, with no zero-point terms. A learned potential proposed the structures, r²SCAN+rVV10 converged them, and any other method is a single point on those. This sort of step missed our check against measurements. Against 10 barriers from the gas to the dissociation of H₂, CH₄ and NH₃ on elemental metals, derived from experiments, r²SCAN+rVV10 was off by 0.34 eV on average (55% of their mean size), and too low in 9. Of 24 differences over 0.3 eV between those cases, r²SCAN+rVV10 had the right sign in 24, and was off by 0.26 eV (35%) on average. Most of the references are for a rigid face, where ours relaxes. That of H₂ on Ru is on the way in from the gas, where ours is a later saddle. No precursor was checked. RPBE has no dispersion term, so can put a state that dispersion binds, as it does a large adsorbed molecule, far too high. The methods' agreement is therefore also counted without it."], "members": [{"member": "Mo", "note": "Its own record lists a doubt.", "r²SCAN+rVV10": -5.81, "rev-vdW-DF2": -5.07, "RPBE": -2.88}, {"member": "Ta", "r²SCAN+rVV10": -4.0, "rev-vdW-DF2": -3.36, "RPBE": -1.12}, {"member": "W", "note": "Its own record lists a doubt.", "r²SCAN+rVV10": -5.16, "rev-vdW-DF2": -4.55, "RPBE": -2.31}], "agreement": {"margin": 0.03, "all methods but RPBE": {"on_each_member's_sign": {"agree": 3, "disagree": 0}, "on_each_pair's_order": {"agree": 3, "disagree": 0}}, "all methods": {"on_each_member's_sign": {"agree": 3, "disagree": 0}, "on_each_pair's_order": {"agree": 3, "disagree": 0}}, "rev-vdW-DF2 against r²SCAN+rVV10": {"on_each_member's_sign": {"agree": 3, "disagree": 0}, "on_each_pair's_order": {"agree": 3, "disagree": 0}, "mean_difference": 0.663, "mean_absolute_difference_as_percent_of_the_mean_size": 13.3, "mean_absolute_difference_in_changes_between_members_as_percent_of_their_mean_size": 7.2}, "RPBE against r²SCAN+rVV10": {"on_each_member's_sign": {"agree": 3, "disagree": 0}, "on_each_pair's_order": {"agree": 3, "disagree": 0}, "mean_difference": 2.89, "mean_absolute_difference_as_percent_of_the_mean_size": 57.8, "mean_absolute_difference_in_changes_between_members_as_percent_of_their_mean_size": 4.4}}}, {"quantity": "the adsorption energy, in eV", "methods_and_checks": ["Plane-wave PAW DFT on slabs in the DFT code, with no zero-point terms. A learned potential proposed the structures, r²SCAN+rVV10 converged them, and any other method is a single point on those. This sort of step missed our check against measurements. Against 10 barriers from the gas to the dissociation of H₂, CH₄ and NH₃ on elemental metals, derived from experiments, r²SCAN+rVV10 was off by 0.34 eV on average (55% of their mean size), and too low in 9. Of 24 differences over 0.3 eV between those cases, r²SCAN+rVV10 had the right sign in 24, and was off by 0.26 eV (35%) on average. Most of the references are for a rigid face, where ours relaxes. That of H₂ on Ru is on the way in from the gas, where ours is a later saddle. No precursor was checked. RPBE has no dispersion term, so can put a state that dispersion binds, as it does a large adsorbed molecule, far too high. The methods' agreement is therefore also counted without it."], "members": [{"member": "Mo", "note": "Its own record lists a doubt.", "r²SCAN+rVV10": -5.96, "rev-vdW-DF2": -5.23, "RPBE": -3.0}, {"member": "Ta", "r²SCAN+rVV10": -4.08, "rev-vdW-DF2": -3.48, "RPBE": -1.25}, {"member": "W", "note": "Its own record lists a doubt.", "r²SCAN+rVV10": -5.34, "rev-vdW-DF2": -4.73, "RPBE": -2.45}], "agreement": {"margin": 0.03, "all methods but RPBE": {"on_each_member's_sign": {"agree": 3, "disagree": 0}, "on_each_pair's_order": {"agree": 3, "disagree": 0}}, "all methods": {"on_each_member's_sign": {"agree": 3, "disagree": 0}, "on_each_pair's_order": {"agree": 3, "disagree": 0}}, "rev-vdW-DF2 against r²SCAN+rVV10": {"on_each_member's_sign": {"agree": 3, "disagree": 0}, "on_each_pair's_order": {"agree": 3, "disagree": 0}, "mean_difference": 0.647, "mean_absolute_difference_as_percent_of_the_mean_size": 12.6, "mean_absolute_difference_in_changes_between_members_as_percent_of_their_mean_size": 6.9}, "RPBE against r²SCAN+rVV10": {"on_each_member's_sign": {"agree": 3, "disagree": 0}, "on_each_pair's_order": {"agree": 3, "disagree": 0}, "mean_difference": 2.89, "mean_absolute_difference_as_percent_of_the_mean_size": 56.4, "mean_absolute_difference_in_changes_between_members_as_percent_of_their_mean_size": 6.9}}}, {"quantity": "the reaction energy, in eV", "methods_and_checks": ["Plane-wave PAW DFT on slabs in the DFT code, with no zero-point terms. A learned potential proposed the structures, r²SCAN+rVV10 converged them, and any other method is a single point on those. This sort of step missed our check against measurements. Against 10 barriers from the gas to the dissociation of H₂, CH₄ and NH₃ on elemental metals, derived from experiments, r²SCAN+rVV10 was off by 0.34 eV on average (55% of their mean size), and too low in 9. Of 24 differences over 0.3 eV between those cases, r²SCAN+rVV10 had the right sign in 24, and was off by 0.26 eV (35%) on average. Most of the references are for a rigid face, where ours relaxes. That of H₂ on Ru is on the way in from the gas, where ours is a later saddle. No precursor was checked. RPBE has no dispersion term, so can put a state that dispersion binds, as it does a large adsorbed molecule, far too high. The methods' agreement is therefore also counted without it."], "members": [{"member": "Mo", "note": "Its own record lists a doubt.", "r²SCAN+rVV10": -6.79, "rev-vdW-DF2": -5.9, "RPBE": -3.45}, {"member": "Ta", "r²SCAN+rVV10": -4.8, "rev-vdW-DF2": -4.12, "RPBE": -1.91}, {"member": "W", "note": "Its own record lists a doubt.", "r²SCAN+rVV10": -5.91, "rev-vdW-DF2": -5.34, "RPBE": -3.07}], "agreement": {"margin": 0.03, "all methods but RPBE": {"on_each_member's_sign": {"agree": 3, "disagree": 0}, "on_each_pair's_order": {"agree": 3, "disagree": 0}}, "all methods": {"on_each_member's_sign": {"agree": 3, "disagree": 0}, "on_each_pair's_order": {"agree": 3, "disagree": 0}}, "rev-vdW-DF2 against r²SCAN+rVV10": {"on_each_member's_sign": {"agree": 3, "disagree": 0}, "on_each_pair's_order": {"agree": 3, "disagree": 0}, "mean_difference": 0.713, "mean_absolute_difference_as_percent_of_the_mean_size": 12.2, "mean_absolute_difference_in_changes_between_members_as_percent_of_their_mean_size": 16.1}, "RPBE against r²SCAN+rVV10": {"on_each_member's_sign": {"agree": 3, "disagree": 0}, "on_each_pair's_order": {"agree": 3, "disagree": 0}, "mean_difference": 3.02, "mean_absolute_difference_as_percent_of_the_mean_size": 51.8, "mean_absolute_difference_in_changes_between_members_as_percent_of_their_mean_size": 25.1}}}]}